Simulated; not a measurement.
{"formula": "Ba6Au3IBr2", "space_group": "C2/m", "property": "electric field gradients and quadrupole couplings", "method": {"name": "r²SCAN+rVV10", "program": "dft", "known_error": "These runs use's own PAW data, which differ from the ground state's."}, "notes": ["The gradients are for atoms at rest. Vzz is the tensor's principal value of largest size. A coupling is the size of eQVzz/h, for the isotope's tabulated quadrupole moment Q (Stone, IAEA, INDC(NDS)-0833, 2021). A site's number counts its element's sites in the structure's order.", "Spin–orbit coupling is left out, which can move the gradients at and beside Au and I. In our tests it moved some heavy elements' by next to nothing, and Bi's in Bi₂Se₃ by over half.", "At Ba1, Ba2, Ba3, I and Br, a coarser mesh of k-points may change the gradient by up to a quarter, or by 0.04 × 10²¹ V/m² where it is small.", "The remaining notes are on the crystal's structure and ground state.", "The ground state's two gaps alone don't show whether spin–orbit coupling has inverted the bands."], "caution": "Some of these results are doubtful; see the notes after them.", "structure": {"cell": {"a": 21.536, "b": 4.596, "c": 10.001, "beta": 109.88}, "sites": [["Ba", "4i", 0.1612, 0, 0.0959], ["Ba", "4i", 0.1755, 0, 0.5668], ["Ba", "4i", 0.4931, 0, 0.7731], ["Au", "2a", 0, 0, 0], ["Au", "4i", 0.334, 0, 0.6703], ["I", "2c", 0, 0, 0.5], ["Br", "4i", 0.3336, 0, 0.1686]], "relaxed_in": "r²SCAN+rVV10", "starting_structure": "a calculated one from the Alexandria database"}, "values": {"sites": {"Ba1": {"Vzz_1e21_V_per_m2": -4.48, "asymmetry": 0.05, "isotope": "137Ba", "quadrupole_coupling_size_MHz": 25.6, "highest_NQR_line_MHz": 12.8}, "Ba2": {"Vzz_1e21_V_per_m2": -4.49, "asymmetry": 0.24, "isotope": "137Ba", "quadrupole_coupling_size_MHz": 25.6, "highest_NQR_line_MHz": 12.9}, "Ba3": {"Vzz_1e21_V_per_m2": -4.61, "asymmetry": 0.25, "isotope": "137Ba", "quadrupole_coupling_size_MHz": 26.3, "highest_NQR_line_MHz": 13.3}, "Au1": {"Vzz_1e21_V_per_m2": -6.43, "asymmetry": 0.67, "Vzz_axis": "at 74° to its shortest bond (to Ba)", "isotope": "197Au", "quadrupole_coupling_size_MHz": 85.0, "highest_NQR_line_MHz": 45.6}, "Au2": {"Vzz_1e21_V_per_m2": 3.6, "asymmetry": 1.0, "isotope": "197Au", "quadrupole_coupling_size_MHz": 47.7, "highest_NQR_line_MHz": 27.5}, "I": {"Vzz_1e21_V_per_m2": -0.68, "asymmetry": 0.35, "isotope": "127I", "quadrupole_coupling_size_MHz": 11.4, "highest_NQR_line_MHz": 3.34}, "Br": {"Vzz_1e21_V_per_m2": 0.4, "asymmetry": 0.66, "isotope": "79Br", "quadrupole_coupling_size_MHz": 2.97, "highest_NQR_line_MHz": 1.59}}}, "ground_state": {"method": "r²SCAN+rVV10", "program": "dft", "energy_above_hull_meV_per_atom": 15, "magnetic_order": "none", "kind_of_order_is_decided_in_this_method": false}, "notes_on_the_results": {"notes": ["By Löwdin's projections in the DFT code, Au1's d orbitals hold 9.67 electrons, and dxy + dx²−y² − (dxz + dyz)/2 − dz² is 0.00, with z along the axis of Vzz; Au2's d orbitals hold 9.67 electrons, and dxy + dx²−y² − (dxz + dyz)/2 − dz² is 0.00, with z along the axis of Vzz. These counts move charge from anions to cations, so they compare only between sites with like neighbours, and to about 0.03 electron. A positive imbalance makes Vzz more positive, but uneven p orbitals, which aren't counted, often outweigh it.", "The gradient at Au1 and Au2 is less sure than the known error says. Those of linear gold(I) were 11 to 38% too small, and those of square-planar gold(III) up to 1.9 mm/s off, most of all where the measured one is near zero.", "Where the asymmetry is near 1, Vzz's sign and axis say little."]}, "run_times": {"this_property": ["r²SCAN+rVV10 single point with electric field gradients (12 atoms, 450 k-points): 2.5 min on 4 vCPUs (Intel Xeon).", "r²SCAN+rVV10 single point with electric field gradients on a coarser k-mesh as a check (12 atoms, 192 k-points): 42 s on 4 vCPUs (Intel Xeon).", "r²SCAN+rVV10 single point (12 atoms, 192 k-points): 26 s on 16 vCPUs (Intel Xeon).", "Together these used 20 vCPU-minutes."]}}